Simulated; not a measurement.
{"formula": "Rb3KZn2Sn2", "space_group": "Pm", "property": "relaxed structure and formation energy", "method": {"name": "r²SCAN", "program": "dft", "known_error": "On alloys and other crystals with few anions or none in our tests, it missed measured formation enthalpies by 0.05 eV per atom and volumes by 1.5% on average. Its competing phases and elements may have used any of our builds. Put on one zero, their energies agreed within 0.13 meV per atom in nine of ten, but about one magnetic run in fifty ended in another state."}, "notes": ["A learned potential took the relaxation's first steps, and DFT finished it. No distortion of lower symmetry was looked for, except any that an order of spins or orbitals brings, so the crystal may be unstable against one.", "The values with spin–orbit coupling rest on a further run, with no atom moved. All the others leave it out.", "The hull is built from a list of measured and predicted phases of these elements, in the same method. Most of those were relaxed by a learned potential and then loosely by DFT, which in a few left the potential's cell as it was.", "A label such as Rb1 counts that element's sites, in the structure's order.", "The formation energy is relative to bcc Rb, bcc K, hcp Zn and grey Sn.", "Our list of phases has no other structure of this formula, so none was compared."], "caution": "Some of these results are doubtful; see the notes after them.", "structure": {"cell": {"a": 6.85, "b": 6.618, "c": 7.139, "beta": 107.69}, "sites": [["Rb", "1a", 0, 0, 0], ["Rb", "1a", 0.3434, 0, 0.6729], ["Rb", "1b", 0.0515, 0.5, 0.3518], ["K", "1b", 0.7143, 0.5, 0.6819], ["Zn", "2c", 0.5253, 0.2493, 0.181], ["Sn", "1a", 0.7619, 0, 0.4252], ["Sn", "1b", 0.2986, 0.5, 0.9299]], "relaxed_in": "r²SCAN", "before_relaxation": {"source": "a calculated one from the Open Quantum Materials Database", "space_group": "Pm", "cell": {"a": 6.995, "b": 6.725, "c": 7.058, "beta": 107.83}, "sites": [["Rb", "1a", 0, 0, 0], ["Rb", "1a", 0.3398, 0, 0.6664], ["Rb", "1b", 0.0236, 0.5, 0.3494], ["K", "1b", 0.6862, 0.5, 0.684], ["Zn", "2c", 0.5117, 0.2502, 0.1778], ["Sn", "1a", 0.7559, 0, 0.4214], ["Sn", "1b", 0.2736, 0.5, 0.9276]]}}, "values": {"formation_energy_eV_per_atom": -0.236, "energy_above_hull_meV_per_atom": 2, "cohesive_energy_eV_per_atom": 1.81, "band_gap_eV": 0.6, "gap_is_direct": false, "least_direct_gap_eV": 0.75, "density_g_per_cm3": 3.57, "volume_Å3_per_atom": 38.54, "magnetic_order": "none", "formation_energy_with_spin_orbit_eV_per_atom": -0.237, "band_gap_with_spin_orbit_eV": 0.6, "least_direct_gap_with_spin_orbit_eV": 0.75, "dimensions_of_bonding": 3, "is_polar": true, "nearest_neighbours_Å": {"Zn–Sn": 2.58, "Rb–K": 3.77, "Rb–Rb": 3.78}, "neighbours": {"Rb1": "5 Rb at 3.78 to 4.66 Å, 4 Zn (2 at 3.81 and 2 at 4.19 Å), 4 Sn (1 at 3.86, 1 at 3.93 and 2 at 4.00 Å) and 2 K at 4.15 Å", "Rb2": "5 Rb at 3.78 to 4.66 Å, 4 Sn (1 at 3.80 and 3 at 3.84 Å), 2 Zn at 3.83 Å and 2 K at 4.16 Å [2 more Zn at 4.39 Å]", "Rb3": "3 K (1 at 3.77, 1 at 4.44 and 1 at 4.64 Å), 4 Zn (2 at 3.82 and 2 at 4.14 Å), 4 Sn (1 at 3.88, 1 at 3.96 and 2 at 3.97 Å) and 4 Rb (2 at 4.10 and 2 at 4.17 Å)", "K": "7 Rb at 3.77 to 4.64 Å, 4 Sn (1 at 3.78, 2 at 3.84 and 1 at 3.85 Å) and 2 Zn at 3.80 Å [2 more Zn at 4.46 Å]", "Zn": "2 Sn at 2.58 and 2.59 Å (178° apart), 2 Zn at 3.30 and 3.32 Å, 1 K at 3.80 Å and 5 Rb at 3.81 to 4.19 Å", "Sn1 and Sn2": "2 Zn at 2.58 to 2.59 Å (79 to 80° apart), 6 Rb at 3.80 to 4.00 Å and 2 K at 3.78 to 3.85 Å"}, "lowest_mixture_of_other_formulas": [{"formula": "Rb2ZnSn", "space_group": "Cmcm", "share_of_atoms": 0.75, "formation_energy_eV_per_atom": -0.234, "structure_is_from": "OQMD"}, {"formula": "K2ZnSn", "space_group": "Cmcm", "share_of_atoms": 0.25, "formation_energy_eV_per_atom": -0.251, "structure_is_by_analogy": true}], "energy_above_that_mixture_meV_per_atom": 2}, "notes_on_the_results": {"notes": ["With a gap as narrow as this crystal's, r²SCAN can put the wrong valley lowest, as it does in Ge.", "No moments survive from a start with parallel spins.", "The band gap is indirect, from the zone-boundary point k = (0.5, 0, −0.5) to a point near k = (0.03, 0, 0.03). The least direct gap lies at Γ. Here k is in the reciprocal axes of the conventional cell.", "At its size, the gap in r²SCAN is typically 20 to 40% too narrow, by our tests, and can be under half the real one."]}, "run_times": {"relaxation_and_ground_state": ["The learned potential PET-MAD, first guess at the structure, which DFT may not use (8 atoms): 8 s on 4 vCPUs (AMD EPYC).", "r²SCAN single point, 3 runs (8 atoms): from 12 s (36 k-points) to 33 s (192 k-points) on 4 vCPUs (Intel Xeon), summing to 68 s.", "r²SCAN relaxation, 2 runs (8 atoms): 9 s (72 k-points, 6 steps) and 15 s (150 k-points, 2 steps) on 16 vCPUs.", "r²SCAN single point with band energies (8 atoms, 72 k-points, bands at 138 k-points): 35 s on 16 vCPUs (AMD EPYC).", "r²SCAN single point with band energies (8 atoms, 72 k-points, bands at 21 k-points): 26 s on 4 vCPUs (Intel Xeon).", "r²SCAN+SOC single point with band energies (8 atoms, 36 k-points, bands at 14 k-points): 23 s on 16 vCPUs (Intel Xeon).", "Together these used 29 vCPU-minutes."]}}